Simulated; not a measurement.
{"formula": "MgCu2", "space_group": "Fd-3m", "property": "surface energy and work function", "of": {"face": "(1 0 0)", "termination": "half a plane of Cu, with Mg at 0.87 Å beneath it as cut"}, "method": {"name": "r²SCAN on a slab", "program": "dft", "known_error": "In our r²SCAN tests, work functions were 0.2 eV too low on average and up to 0.7 (37 faces of 16 crystals), and five elements' mean surface energies within 21% of measurement; compounds' are untested."}, "notes": ["The surface stress is rough: in our test on one face of a metal, it went from 0.8 to 1.9 N/m with the mesh and the thickness.", "The cut leaves half of one plane on each side, and a face that ends in a whole plane can have very different values.", "The cut breaks 41.3 Mg–Cu (2.88 Å), 16.5 Cu–Cu (2.46 Å) and 8.3 Mg–Mg (3.01 Å) bonds per nm², for the two new faces together.", "The slab is bare and stoichiometric. A learned potential (PET-OMat) chose its cut and starting positions, from which r²SCAN relaxed it. A reconstruction may have been missed, and no other thickness was tried."], "structure": {"origin_choice": 2, "cell": {"a": 6.958}, "sites": [["Mg", "8a", 0.125, 0.125, 0.125], ["Cu", "16d", 0.5, 0.5, 0.5]], "relaxed_in": "r²SCAN", "starting_structure": "a measured one from the Crystallography Open Database", "slab": {"atoms": 48, "thickness_A": 13.9, "surface_cell": {"a": 4.92, "b": 9.84, "gamma": 90.0}}}, "values": {"surface_energy_J_per_m2": 1.45, "work_function_eV": 3.98, "tensile_surface_stress_averaged_over_directions_N_per_m": 0.7, "outer_atoms_move_out_from_slab_middle_A": {"Cu": -0.18}}, "ground_state": {"method": "r²SCAN", "program": "dft", "energy_above_hull_meV_per_atom": 0, "magnetic_order": "none"}, "notes_on_the_results": {"notes": ["Another cut of this face gives 1.47 J/m², as the mean of its two sides.", "Another cut of this face gives 1.43 J/m²."]}, "run_times": {"this_property": ["The learned potential PET-OMat, first guess at the structure, which DFT may not use (6 atoms): 11 s on 4 vCPUs (AMD EPYC).", "The learned potential PET-OMat, screening and relaxations of candidate slabs, 3 runs (at most 112 atoms): from 37 s (1 face) to 1.7 min (7 faces) on 16 vCPUs (Intel Xeon), summing to 3.1 min.", "r²SCAN relaxation in a fixed cell, 8 runs (cell with vacuum, 4 steps): from 23 s (24 atoms, 64 k-points) to 1.9 min (48 atoms, 40 k-points) on 16 vCPUs, summing to 8.8 min.", "r²SCAN single point, 11 runs: from 24 s (12 atoms, 1,216 k-points) to 2.7 min (48 atoms, 77 k-points, cell with vacuum) on 16 vCPUs, summing to 11 min.", "r²SCAN single point, 3 runs (6 atoms): from 41 s (2,057 k-points) to 76 s (2,376 k-points) on 4 vCPUs (AMD EPYC), summing to 2.7 min.", "Together these used 6.3 vCPU-hours.", "These runs were for 8 cuts of its faces together."]}}